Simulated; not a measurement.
{"formula": "VCo3", "space_group": "Pm-3m", "property": "lattice thermal conductivity", "of": {"temperature_K": 600}, "method": {"name": "the phonons' Boltzmann equation with three-phonon, four-phonon and isotope scattering but none by electrons or spins, and wave-like tunnelling between branches, on forces from r²SCAN", "program": "The DFT code, phono3py 4.13 and FourPhonon 1.3, with our own scripts for the force constants", "known_error": "In our test on six metals, against the lattice's part in published calculations that have the electrons' scattering, three came within 15% and three were about 2 to 4 times too high, and four carbides and nitrides that we checked for their high values were 4 to 9 times too high."}, "notes": ["Its metals are perfectly ordered here, and a real alloy of them may not be. The conductivity is the ordered model's. Scattering by disorder is left out, so the disordered alloy's may be several times lower, above all where it mixes unlike masses.", "The conductivity is a mean over directions, for the perfect lattice as it is at 0 K, whether or not that survives to this temperature.", "The force constants were fitted to the forces in 72 randomly displaced supercells, without the long-range forces of Born charges, which need a gap.", "In r²SCAN the crystal has no gap, or one of under 0.1 eV. Heat that electrons carry, which is most of a good metal's, is left out, and so is their scattering of phonons. In our test, InAs, InSb and black phosphorus, whose calculated gaps are under 0.1 eV, came within 13% of their measured conductivities. Cu, TiC and θ-TaN came within 15% of the lattice's part in published calculations that have that scattering, but W was 4 times as high. Al was about 2 to 3.5 times as high as published even without it.", "The strongest bonds set the cubic forces' share, which says little of a loosely held atom.", "The carriers' medians are weighted by the heat that each mode carries, and that of the free path needn't be the product of the other two. These medians follow whichever modes still carry the heat, so more scattering can raise them.", "Branches are counted from the lowest at each wavevector.", "The phonons' mesh has 3,375 wavevectors, and a listed mode's share of the heat is that of all its equivalent wavevectors together. The modes nearest Γ also stand for the longer waves that the mesh misses, so their shares, and those of the lowest frequencies, depend on the mesh. The four-phonon rates are sampled at random, so the lifetime and share of a mode that is scattered mostly that way can be far off.", "Tunnelling between branches is in the conductivity, and is left out of the shares of the heat and of the medians. Tunnelling isn't calculated again for any figure in grains, with one isotope or without four-phonon scattering.", "The grains' walls are taken to scatter every phonon.", "The heat capacity and the diffusivity too are the vibrations' alone.", "The supercells' electrons are smeared by 0.2 eV, which weakens any anomaly that comes from the Fermi surface.", "Wavevectors q are in the reciprocal axes of the conventional cell.", "The remaining notes are on the crystal's structure and ground state.", "r²SCAN puts the magnetic metals Cr, Fe and Co too low in energy beside many of their compounds, so one that has been made can seem unstable, most of all where that element is among its competing phases.", "r²SCAN can give a metal moments that are too large, or that the real one lacks, and can choose the wrong order."], "caution": "The crystal's structure or ground state is in some doubt; see the notes after the results.", "structure": {"cell": {"a": 3.512}, "sites": [["V", "1a", 0, 0, 0], ["Co", "3c", 0, 0.5, 0.5]], "relaxed_in": "r²SCAN", "starting_structure": "a calculated one from the Open Quantum Materials Database"}, "values": {"conductivity_W_per_m_K": 22, "isotopically_pure_conductivity_W_per_m_K": 22, "conductivity_in_100_nm_grains_W_per_m_K": 19, "lattice_thermal_diffusivity_mm2_per_s": 6.0, "isochoric_heat_capacity_MJ_per_m3_K": 3.74, "heat_carriers": {"median_free_path_nm": 14, "median_speed_km_per_s": 2.7, "median_lifetime_ps": 5.4, "percent_of_heat_capacity_that_carries_half_the_heat": 11}, "frequency_below_which_heat_is_carried_cm-1": {"50%": 171, "90%": 224}, "percent_of_heat_by_frequency_cm-1": {"0 to 50": 6, "50 to 75": 3, "75 to 100": 4, "100 to 125": 7, "125 to 150": 14, "150 to 175": 21, "175 to 200": 22, "200 to 225": 14, "225 to 250": 8, "over 250": 2}, "percent_of_heat_by_branch": {"1": 16, "2": 16, "3": 23, "4": 8, "5": 7, "6": 7, "7 to 12": 23}, "modes_that_carry_the_most_heat": [{"branch": 3, "at": "q = (1/15, 0, 0)", "equivalent_wavevectors": 6, "frequency_cm-1": 37, "speed_km_per_s": 5.8, "lifetime_ps": 51, "percent_of_heat": 2.4}, {"branch": 3, "at": "q = (1/5, 2/15, 1/15)", "equivalent_wavevectors": 48, "frequency_cm-1": 155, "speed_km_per_s": 5.8, "lifetime_ps": 7.8, "percent_of_heat": 2.0}, {"branch": 3, "at": "q = (4/15, 2/15, 1/15)", "equivalent_wavevectors": 48, "frequency_cm-1": 179, "speed_km_per_s": 5.2, "lifetime_ps": 7.1, "percent_of_heat": 1.4}, {"branch": 3, "at": "q = (1/5, 2/15, 2/15)", "equivalent_wavevectors": 24, "frequency_cm-1": 173, "speed_km_per_s": 5.7, "lifetime_ps": 9.7, "percent_of_heat": 1.2}, {"branch": 5, "at": "q = (4/15, 1/5, 1/15)", "equivalent_wavevectors": 48, "frequency_cm-1": 198, "speed_km_per_s": 4.6, "lifetime_ps": 4.8, "percent_of_heat": 0.8}, {"branch": 3, "at": "q = (1/5, 1/5, 1/15)", "equivalent_wavevectors": 24, "frequency_cm-1": 177, "speed_km_per_s": 5.3, "lifetime_ps": 7.8, "percent_of_heat": 0.8}, {"branch": 3, "at": "q = (2/15, 2/15, 1/15)", "equivalent_wavevectors": 24, "frequency_cm-1": 129, "speed_km_per_s": 6.3, "lifetime_ps": 5.1, "percent_of_heat": 0.8}, {"branch": 3, "at": "q = (1/5, 2/15, 0)", "equivalent_wavevectors": 24, "frequency_cm-1": 146, "speed_km_per_s": 5.6, "lifetime_ps": 6.4, "percent_of_heat": 0.8}], "heat_capacity_weighted_anharmonic_linewidth_percent_of_frequency": 0.77, "cubic_forces_at_classical_thermal_displacements_percent_of_harmonic": 20, "four_phonon_percent_of_heat_carrying_phonons_scattering": 31, "tunnelling_percent_of_conductivity": 1}, "ground_state": {"method": "r²SCAN", "program": "dft", "energy_above_hull_meV_per_atom": 42, "magnetic_order": "ferrimagnetic"}, "notes_on_the_results": {"notes": ["The forces are those of its ferrimagnetic order at 0 K. Heat that the spins carry is left out, and so is their scattering of phonons.", "The conductivity would be 76% higher without four-phonon scattering, and 8% lower in the relaxation-time approximation. The rise without four-phonon scattering is more than those collisions' share suggests, partly since it rests on modes with little other scattering, which are sampled coarsely.", "Our own correction for the longest sound waves, which phono3py's mesh samples poorly, gives 2% of the conductivity.", "A separate calculation of its harmonic spectrum, by frozen waves, found no imaginary mode at its own wavevectors.", "The remaining notes are on the crystal's structure and ground state.", "Another structure of this formula, one from the Materials Project in space group P6_3/mmc, lies 7 meV per atom below the crystal."]}, "run_times": {"this_property": ["Drawing of randomly displaced supercells: 1 s on 4 vCPUs (Intel Xeon).", "r²SCAN single point, 76 runs (spin-polarised): from 32 s (16 atoms, 4×4×4 k-mesh) to 13 min (32 atoms, 144 k-points) on 16 vCPUs, summing to 3.5 h.", "phono3py and FourPhonon, phonon Boltzmann transport with three-phonon scattering and randomly sampled four-phonon processes, after a fit of force constants to given forces (4 atoms, 3,375 three-phonon q-points): 89 s on 16 vCPUs (AMD EPYC).", "Together these used 56 vCPU-hours."]}}